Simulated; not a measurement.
{"formula": "C12H12N2O7", "space_group": "P2_12_12", "property": "relaxed structure and formation energy", "method": {"name": "r²SCAN+rVV10", "program": "dft", "known_error": "On molecular and organic crystals with hydrogen in our tests, none with a Hubbard U, it put 14 formation energies 0.1 eV per atom below their measured enthalpies, and made volumes 5% too small, on average. Its competing phases and elements may have used any of our builds. Put on one zero, their energies agreed within 0.13 meV per atom in nine of ten, but about one magnetic run in fifty ended in another state."}, "notes": ["The hull is built from a list of measured and predicted phases of these elements, in the same method. Most of those were relaxed by a learned potential and then loosely by DFT, which in a few left the potential's cell as it was.", "The formation energy leaves out zero-point energy, which matters with so much hydrogen, and in our tests those of compounds rich in N–H bonds lay 0.06 to 0.19 eV per atom below their measured enthalpies.", "The cohesive energy is relative to free atoms, and not to free molecules.", "An organic compound can lie far above the hull and still keep, since its bonds change only over high barriers.", "The groups are judged by their atoms' distances, and leave out bonds to metals.", "A label such as C1 counts that element's sites, in the structure's order.", "The formation energy is relative to graphite, H₂ molecules, O₂ molecules and N₂ molecules.", "Our list of phases has no other structure of this formula, so none was compared.", "In a crystal of molecules, the gap in r²SCAN+rVV10 was typically 35 to 45% narrower than by G₀W₀ in our tests."], "caution": "Some of these results are doubtful; see the notes after them.", "values": {"formation_energy_eV_per_atom": -0.508, "energy_above_hull_meV_per_atom": 173, "cohesive_energy_eV_per_atom": 5.06, "band_gap_eV": 3.1, "gap_is_direct": false, "least_direct_gap_eV": 3.51, "density_g_per_cm3": 1.63, "volume_Å3_per_atom": 9.13, "magnetic_order": "none", "covalent_groups_of_non_metals_per_formula_unit": {"C6H5NO3": 2, "H2O": 1}, "dimensions_of_bonding": 0, "is_polar": false, "nearest_neighbours_Å": {"H–O": 0.99, "H–N": 1.04, "C–H": 1.08, "C–O": 1.23, "C–C": 1.36}, "neighbours": {"C1": "3 C (1 at 1.37, 1 at 1.44 and 1 at 1.47 Å)", "C2": "1 O at 1.27 Å and 2 C at 1.42 and 1.44 Å", "C3 and C4": "1 H at 1.08 Å, 1 N at 1.34 to 1.36 Å and 1 C at 1.36 to 1.37 Å (N–C–C 121°)", "C5": "2 O at 1.23 and 1.31 Å (122° apart) and 1 C at 1.47 Å", "C6": "1 H at 1.08 Å and 2 C at 1.36 and 1.42 Å (C–C–C 120°)", "H1, H3 and H5": "1 C at 1.08 Å", "H2": "1 O at 0.99 Å, facing 1 O at 1.71 Å (O–H···O 168°)", "H4": "1 N at 1.04 Å, facing 1 O at 1.80 Å (N–H···O 163°)", "H6": "2 O at 1.08 and 1.40 Å (159° apart)", "O1": "2 H at 0.99 Å (108° apart)", "O2": "1 C at 1.27 Å and 1 H at 1.40 Å", "O3": "1 H at 1.08 Å and 1 C at 1.31 Å", "O4": "1 C at 1.23 Å", "N": "1 H at 1.04 Å and 2 C at 1.34 and 1.36 Å (C–N–C 121°)"}, "lowest_mixture_of_other_formulas": [{"formula": "NH4HCO3", "space_group": "Pccn", "share_of_atoms": 0.606, "formation_energy_eV_per_atom": -0.965, "structure_is_from": "the Materials Project"}, {"formula": "C", "share_of_atoms": 0.303}, {"formula": "H2O", "space_group": "R-3", "share_of_atoms": 0.091, "formation_energy_eV_per_atom": -1.067, "structure_is_from": "the Materials Project"}], "energy_above_that_mixture_meV_per_atom": 173}, "measured": ["Measured at an unlisted temperature: a = 7.227 Å, b = 23.701 Å and c = 3.700 Å (Matias et al., Crystal Growth & Design, 2011; COD 4500469). The relaxed volume is 5.0% smaller. In the measured cell, the relaxed fractional coordinates put the farthest atom 0.58 Å from its measured place.", "Measured: volume 9.60 Å³/atom (296 K, diffraction)."], "structure": {"cell": {"a": 7.37, "b": 23.001, "c": 3.553}, "sites": [["C", "4c", 0.0188, 0.3841, 0.0934], ["C", "4c", 0.0015, 0.676, 0.1971], ["C", "4c", 0.1225, 0.5778, 0.1435], ["C", "4c", 0.1931, 0.1524, 0.6097], ["C", "4c", 0.191, 0.4047, -0.0705], ["C", "4c", 0.1724, 0.6923, 0.3517], ["H", "4c", 0.0613, 0.1624, 0.4928], ["H", "4c", 0.0937, 0.9826, 0.3767], ["H", "4c", 0.1148, 0.5322, 0.0671], ["H", "4c", 0.119, 0.0651, 0.6718], ["H", "4c", 0.1967, 0.7366, 0.4394], ["H", "4c", 0.2576, 0.3253, -0.0013], ["O", "2a", 0, 0, 0.5404], ["O", "4c", 0.1276, 0.2879, 0.1505], ["O", "4c", 0.1826, 0.8648, 0.1052], ["O", "4c", 0.2146, 0.4553, 0.8286], ["N", "4c", 0.219, 0.096, 0.7141]], "relaxed_in": "r²SCAN+rVV10", "before_relaxation": {"source": "a measured one from the Crystallography Open Database", "space_group": "P2_12_12", "cell": {"a": 7.227, "b": 23.701, "c": 3.7}, "sites": [["C", "4c", 0.0018, 0.3841, 0.1691], ["C", "4c", 0.0323, 0.6745, 0.2261], ["C", "4c", 0.1324, 0.5779, 0.2519], ["C", "4c", 0.1689, 0.1492, 0.5497], ["C", "4c", 0.1828, 0.4037, 0.0165], ["C", "4c", 0.2059, 0.6895, 0.3728], ["H", "4c", 0.045, 0.1563, 0.457], ["H", "4c", 0.095, 0.9825, 0.264], ["H", "4c", 0.105, 0.5363, 0.22], ["H", "4c", 0.12, 0.0657, 0.557], ["H", "4c", 0.233, 0.73, 0.414], ["H", "4c", 0.245, 0.3271, 0], ["O", "2a", 0, 0, 0.3834], ["O", "4c", 0.0919, 0.2885, 0.1453], ["O", "4c", 0.2033, 0.8643, 0.062], ["O", "4c", 0.2121, 0.4538, 0.9696], ["N", "4c", 0.2057, 0.0944, 0.614]]}}, "notes_on_the_results": {"notes": ["DFT reaches this structure both by itself and after a learned potential has taken the relaxation's first steps. No distortion of lower symmetry was looked for, except any that an order of spins or orbitals brings, so the crystal may be unstable against one.", "The crystal's relaxation moved far from the starting structure.", "The strongest bonds, judged by their lengths, form separate C₆H₅O₃N and H₂O groups, and the shortest contact between those is H–O at 1.71 Å. Between atoms other than H it is O–O at 2.68 Å.", "No moments survive from a start with parallel spins.", "The band gap is indirect, from Γ to the zone-boundary point k = (0, 0, 0.5). The least direct gap lies at Γ. Here k is in the reciprocal axes of the conventional cell."]}, "run_times": {"relaxation_and_ground_state": ["The learned potential PET-MAD, first guess at the structure, which DFT may not use (66 atoms): 47 s on 4 vCPUs (AMD EPYC).", "r²SCAN+rVV10 single point, 2 runs (66 atoms, 18 k-points, spin-polarised): 17 to 36 s each on 16 vCPUs (Intel Xeon).", "r²SCAN+rVV10 relaxation, 5 runs (66 atoms): from 9 s (21 k-points, 2 steps) to 1.7 min (18 k-points, 15 steps) on 16 vCPUs, summing to 3.9 min.", "r²SCAN+rVV10 single point with band energies, 3 runs (66 atoms, 21 k-points): from 15 s (bands at 18 k-points) to 40 s (bands at 52 k-points) on 16 vCPUs, summing to 89 s.", "Together these used 1.7 vCPU-hours."]}}